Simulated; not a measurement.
{"formula": "Cu2Ga2TeS3", "space_group": "C2", "property": "point defect", "of": {"defect": "S vacancy", "site": ["S", "4c", 0.25, 0.2769, 0.746]}, "method": {"name": "r²SCAN supercell at one k-point, searched from several starting structures in PBEsol, corrected for its size, and set against HSE06's band edges", "program": "VASP 6.6.1, with our DFT code for the band edges and the permittivity, and pydefect 0.10.1 for the correction", "known_error": "Seven anion vacancies' levels were 0.6 eV from measured ones on average; formation energies were 0.5 eV off for Schottky and Frenkel pairs, nearly all in halides, and a like calculation of neutral oxygen vacancies was 0.8 eV off."}, "notes": ["The remaining notes are on the crystal's structure and ground state.", "r²SCAN puts Cu's and Ag's filled d levels too high, so such a compound's gap is typically 0.6 to 1.1 eV too narrow, and can close."], "caution": "Some of these results are doubtful; see the notes after them.", "structure": {"cell": {"a": 12.141, "b": 5.484, "c": 5.513, "beta": 116.31}, "sites": [["Cu", "4c", 0.1382, 0, 0.8629], ["Ga", "4c", 0.1301, 0.5417, 0.3961], ["Te", "2a", 0, 0.2593, 0], ["S", "2b", 0, 0.78, 0.5], ["S", "4c", 0.25, 0.2769, 0.746]], "relaxed_in": "r²SCAN", "starting_structure": "a calculated one from the Open Quantum Materials Database"}, "values": {"host_band_gap_eV": 1.77, "stable_charges": [0, -1, -2], "further_charges_may_be_stable": true, "transition_levels": [{"charges": "0/-1", "above_valence_band_eV": 1.36, "below_conduction_band_eV": 0.41}, {"charges": "-1/-2", "above_valence_band_eV": 1.42, "below_conduction_band_eV": 0.35}], "formation_energy_with_fermi_level_at_valence_band_top_eV": {"0": 1.54, "-1": 2.9, "-2": 4.31}, "formation_energy_with_fermi_level_in_mid_gap_eV": 1.54, "growth_for_these_energies": {"favours_the_defect": "most", "chemical_potentials_from_elements_at_0_K_eV": {"S": -1.22}, "in_equilibrium_with": ["the phases into which the crystal would decompose, in its place", "solid CuGaS₂ from the Materials Project", "solid CuGaTe₂ from the Materials Project", "solid Cu₅Ga (structure by analogy)", "solid GaTe from the Materials Project"]}, "opposite_growth": {"chemical_potentials_from_elements_at_0_K_eV": {"S": -0.73}, "in_equilibrium_with": ["the phases into which the crystal would decompose, in its place", "elemental Te", "solid CuGaS₂ from the Materials Project", "solid CuGaTe₂ from the Materials Project"], "adds_to_formation_energy_eV": 0.48}, "unpaired_electrons": {"0": 0, "-1": 1, "-2": 0}, "capture_of_a_carrier": {"charge_before": -1, "captures": "hole", "zero_phonon_line_eV": 1.36, "relaxation_energy_eV": 0.51, "mean_phonon_energy_meV": null, "huang_rhys_factor": null, "classical_barrier_to_nonradiative_capture_eV": null, "emission_peak_if_radiative_eV": 0.85, "emission_width_at_300_K_eV": 0.38}}, "ground_state": {"method": "r²SCAN", "program": "our DFT code", "energy_above_hull_meV_per_atom": 42, "magnetic_order": "none"}, "notes_on_the_results": {"notes": ["Charges from +2 to −2 were calculated, in a supercell of 48 atoms whose images lie 10.3 Å apart. There, at one mean-value k-point, away from Γ, VASP relaxed 14 defect structures with PBEsol, and then, with r²SCAN, the best at each charge that the defect held. A relaxation stops, often at its first step in the second functional, once it is predicted to gain under 4 meV more in the first or 8 meV in the second, and that gain is counted. One that runs out of steps may have up to 50 meV left. The size correction (after Kumagai and Oba) uses a static permittivity of 10.7 to 11.6 by axis. Of two sites it is on the one that is lowest at a charge of +2, by 0.00 eV in PBEsol. Its other charges were started only there, and on another site its levels may differ.", "Aligned by the mean electrostatic potential, HSE06's valence-band top lies 0.63 eV below r²SCAN's, and its conduction-band bottom 0.17 eV above r²SCAN's, whose gap is 0.98 eV with the supercell's settings. These values leave out spin–orbit coupling, which narrows the ground state's gap by 0.02 eV. Unless it is said below, a deep level stays put while those edges move, so its depth changes by that edge's shift.", "At a charge of 0, its 2 nearest Cu (at first 2.32 Å away) move about 0.65 Å outwards, and its 2 nearest Ga (at first 2.33 Å away) move about 0.4 Å inwards. At a charge of −1, with one unpaired electron and 54% of the atoms' spin on two Cu, two Ga and one Te, one Cu atom nearby moves 1.5 Å towards the site, and then has 2 Ga at 2.46 Å, 1 Cu at 2.50 Å and 1 Te at 2.73 Å, while one other Cu atom moves 1.2 Å. At a charge of −2, one Cu atom nearby moves 1.6 Å towards the site, and then has 2 Ga at 2.40 Å, 1 Cu at 2.46 Å and 1 Te at 2.72 Å, while one other Cu atom moves 1.2 Å.", "These energies put the crystal 42 meV per atom above its competing phases of other formulas, so it is taken as level with them, which narrows the chemical potentials' range or fixes them.", "At a charge of −1 the defect can capture a hole from the valence-band top, which frees 1.36 eV. The atoms then rearrange, by 23.0 amu^½ Å in mass-weighted distance, and give 0.51 eV to phonons, so the emission peaks at 0.85 eV. Of that relaxation, 0.04 eV is the correction for the cell's size, mostly for the ions' polarisation beyond it. The motion and its forces are only those within the cell. An atom moves by 1.5 Å or more, so that distance is too long if a like site lies nearer. By the forces that set off that motion, the phonons' mean energy is 10 meV, and so the Huang–Rhys factor is 49. That makes the band 0.17 eV wide at half its height in the cold, and 0.38 eV at 300 K. The two states' parabolas cross 0.36 eV up, which is the classical barrier to capture without light. Any error in HSE06's gap passes into these energies. One pair of parabolas doesn't describe so long a move, so the phonons' energy, the Huang–Rhys factor and the barrier can't be trusted. In our tests in GaN, this method's emission peaks were 0.15 to 0.9 eV too low.", "A separate search, for the crystal's doping limits, found this defect lower, with a formation energy at the valence-band top of 1.05 eV at a charge of +2, 2.52 eV at −1 and 3.74 eV at −2, though perhaps on another site. So a stable charge or a level may be missing or wrong here.", "The charge −1 is stable by only 0.03 eV, which is within this method's error, so it may not be stable at all. Only the nearest neighbours are listed, so longer bonds may be left out."]}, "run_times": {"this_property": ["Our DFT code, r²SCAN single point (8 atoms, 60 k-points): 8 s on 4 vCPUs (AMD EPYC).", "Our DFT code, HSE06 single point with band energies (8 atoms, 5×5×5 k-mesh, bands at 3 k-points): 2.5 min on 16 vCPUs (AMD EPYC).", "Our DFT code, r²SCAN single point with band energies (8 atoms, 128 k-points, bands at 4 k-points): 13 s on 4 vCPUs (AMD EPYC).", "Our DFT code, r²SCAN DFPT Γ-point phonons, permittivity and Born charges with their ground state (8 atoms, 128 k-points, 432-point k-mesh for the density and further k-points of its own for the field's response): 2.4 min on 16 vCPUs (AMD EPYC).", "pydefect, finite-size charge corrections, 13 runs: 2 to 3 s each on 4 vCPUs (AMD EPYC), summing to 31 s.", "Its runs, timed or not, include those on the perfect crystal, and any on an element, but not those behind its hull of competing phases."]}}